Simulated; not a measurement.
{"formula": "NaGaGe", "space_group": "P6_3/mmc", "property": "elastic stiffness", "method": {"name": "r²SCAN, from the stresses under strains of about 1% with the atoms relaxed, at 0 K", "program": "dft", "known_error": "In our tests of r²SCAN on semiconductors and insulators without moments, the bulk modulus was typically 6% from the measured one (167 crystals), and the shear modulus 4%, mostly too high (57)."}, "notes": ["The constants are the independent ones, in Voigt's notation, with x along a and y in the plane of a and b.", "The first three moduli are a polycrystal's, as Hill's means of Reuss's and Voigt's bounds, and they give the sound speeds and the Debye temperature. The hydrostatic bulk modulus is a single crystal's, in the limit of zero pressure. The minimum conductivity is Cahill's estimate of what vibrations alone would carry in the same solid fully disordered, at high temperature, and isn't the crystal's.", "An elastically stable crystal can still have unstable vibrations."], "caution": "Some of these results are doubtful; see the notes after them.", "structure": {"cell": {"a": 4.163, "c": 9.358}, "sites": [["Na", "2a", 0, 0, 0], ["Ga", "2c", "1/3", "2/3", 0.25], ["Ge", "2d", "1/3", "2/3", 0.75]], "relaxed_in": "r²SCAN", "starting_structure": "a calculated one from the Alexandria database"}, "values": {"bulk_modulus_GPa": 36.8, "shear_modulus_GPa": 25.3, "young_modulus_GPa": 61.7, "poisson_ratio": 0.22, "elastically_stable": true, "elastic_constants_GPa": {"C11": 141, "C12": 37.3, "C13": 4.7, "C33": 36.5, "C44": 10.1}, "density_g_per_cm3": 3.91, "hydrostatic_bulk_modulus_GPa": 27.8, "bulk_modulus_bounds_GPa": [27.8, 45.8], "shear_modulus_bounds_GPa": [17.9, 32.6], "universal_anisotropy_index": 4.7, "bulk_over_shear_modulus": 1.46, "young_moduli_along_x_y_z_GPa": [131, 131, 36.3], "linear_compressibilities_along_x_y_z_per_TPa": [4.91, 4.91, 26.1], "longitudinal_sound_speed_km_per_s": 4.25, "transverse_sound_speed_km_per_s": 2.54, "mean_sound_speed_km_per_s": 2.81, "debye_temperature_K": 293, "minimum_lattice_thermal_conductivity_W_per_m_K": 0.63}, "ground_state": {"method": "r²SCAN", "program": "dft", "energy_above_hull_meV_per_atom": 6, "magnetic_order": "none"}, "notes_on_the_results": {"notes": ["The crystal is so anisotropic that its polycrystal's moduli are only a rough guide.", "The remaining notes are on the crystal's structure and ground state.", "The crystal lies 6 meV per atom above another structure of this formula, one from Alexandria in space group Pnma.", "At its size, the gap in r²SCAN is typically 20 to 40% too narrow, by our tests, and can be under half the real one."]}, "run_times": {"this_property": ["r²SCAN relaxation in a fixed cell for the elastic constants, 2 runs (6 atoms, 500 k-points, 1 step): 14 to 18 s each on 4 vCPUs (Intel Xeon).", "r²SCAN relaxation in a fixed cell for the elastic constants, 2 runs (6 atoms, 500 k-points): 7 s (3 steps) and 14 s (4 steps) on 16 vCPUs.", "Together these used 7.7 vCPU-minutes."]}}